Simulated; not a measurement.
{"formula": "Bi4MnSe7", "space_group": "Cm", "property": "magnetic ground state among collinear orders", "method": {"name": "r²SCAN+rVV10", "program": "dft", "known_error": "On insulators without a U in our tests, it told rightly whether a magnet has a net moment or is an antiferromagnet in 124 of 135, missed measured ordered moments by 0.4 μB on average, and gave an order to 9 of 22 that really have none. Its competing phases and elements may have used any of our builds. Put on one zero, their energies agreed within 0.13 meV per atom in nine of ten, but about one magnetic run in fifty ended in another state."}, "notes": ["The moments are spins alone, and a site's is that within a sphere whose radius is about 0.4 of its atom's shortest bond.", "The values with spin–orbit coupling rest on a further run, with no atom moved and the spins started along c. All the others leave it out.", "The ground state's band edges weren't searched for again with spin–orbit coupling, so its gap with that may be too wide. The ground state's two gaps alone don't show whether spin–orbit coupling has inverted the bands.", "Without spin–orbit coupling, the gap in r²SCAN+rVV10 of a compound of Pb, Bi or Po can be far wider than the real one, as it is in PbTe and Bi₂Te₃.", "With spin–orbit coupling a gap in r²SCAN+rVV10 is usually too narrow, unless the bands are inverted, so it needn't be nearer the real one than the gap without."], "caution": "Some of these results are doubtful; see the notes after them.", "structure": {"cell": {"a": 13.452, "b": 4.096, "c": 12.434, "beta": 105.13}, "sites": [["Bi", "2a", 0, 0, 0], ["Bi", "2a", 0.1441, 0, 0.4313], ["Bi", "2a", 0.309, 0, 0.1499], ["Bi", "2a", 0.6507, 0, 0.7406], ["Mn", "2a", 0.8886, 0, 0.5664], ["Se", "2a", 0.0147, 0, 0.7658], ["Se", "2a", 0.281, 0, 0.6393], ["Se", "2a", 0.3438, 0, 0.9397], ["Se", "2a", 0.5187, 0, 0.5261], ["Se", "2a", 0.662, 0, 0.0285], ["Se", "2a", 0.7653, 0, 0.3679], ["Se", "2a", 0.9653, 0, 0.2151]], "relaxed_in": "r²SCAN+rVV10", "starting_structure": "a calculated one from the Alexandria database"}, "values": {"magnetic_order": "antiferromagnetic", "kind_of_order_is_decided_in_this_method": true, "net_moment_μB_per_formula_unit": 0.0, "site_moments_μB": {"Mn": [4.34, -4.34]}, "with_spin_orbit": {"sizes_of_spin_moments_μB": {"Mn": 4.33}}, "without_it_on_the_same_k_points": {"sizes_of_spin_moments_μB": {"Mn": 4.34}}, "list_of_orders": [{"order": "spins opposed in all of the Mn–Mn pairs at 4.10 Å, half at 7.03 Å and none at 12.43 Å", "energy_meV_per_magnetic_atom": -10.9}, {"order": "the ground state's order (spins opposed in all of the Mn–Mn pairs at 4.10 Å, half at 7.03 Å and all at 12.43 Å)", "energy_meV_per_magnetic_atom": -10.9}, {"order": "spins opposed in none of the Mn–Mn pairs at 4.10 Å, all at 7.03 Å and none at 12.43 Å", "energy_meV_per_magnetic_atom": -10.1}, {"order": "spins opposed in none of the Mn–Mn pairs at 4.10 Å, all at 7.03 Å and all at 12.43 Å", "energy_meV_per_magnetic_atom": -9.4}, {"order": "parallel spins", "energy_meV_per_magnetic_atom": 0}]}, "ground_state": {"method": "r²SCAN+rVV10", "program": "dft", "energy_above_hull_meV_per_atom": 21}, "notes_on_the_results": {"notes": ["By their coarse meshes of k-points, the list's energies can be several meV off.", "Another structure of this formula, one built by analogy with a form of Bi₄MnS₇, in space group C2/m, lies 10 meV per atom below the crystal.", "Spins are opposed in all of the Mn–Mn pairs at 4.10 Å. The spins form alternating (1 1 −1) layers, 3.8 Å apart.", "This is the lowest state found from six collinear starts. The list's distances and energies, per Mn, are from rougher runs with fewer k-points, on the structure relaxed from parallel spins. With the full k-points, and relaxed only where that promised a gain, this state lies 10.7 meV per Mn below parallel spins. Relaxing this order promised next to no gain, so its structure is the one to which the parallel start relaxed. The list leaves out further states, from −0.4 up.", "By our own fit to the orders' energies, the couplings compete. So a non-collinear order, which this search leaves out, may be lower."]}}